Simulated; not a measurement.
{"formula": "Ag3AuSeS", "space_group": "I2_13", "property": "self-trapping of a carrier as a small polaron", "of": {"carrier": "hole"}, "method": {"name": "r²SCAN supercell at one k-point, searched from several distortions in PBEsol, with the carrier's self-interaction avoided by taking its energy from an orbital of the distorted, neutral cell and its forces from a run with a twentieth of it", "program": "VASP 6.6.1, with our DFT code for the permittivities", "known_error": "In 34 cases in oxides and halides, of which only three were free holes, it agreed with measurement on whether a carrier traps itself."}, "notes": ["A starting distortion around a single atom was calculated for Ag, Se and S, and for no other element.", "Only a few of the crystal's bonds and sites were distorted, so a trap elsewhere isn't ruled out.", "The values leave out spin–orbit coupling.", "The remaining notes are on the crystal's structure and ground state.", "r²SCAN puts Cu's and Ag's filled d levels too high, so such a compound's gap is typically 0.6 to 1.1 eV too narrow, and can close."], "structure": {"cell": {"a": 9.905}, "sites": [["Ag", "12b", 0.3694, 0, 0.25], ["Ag", "12b", 0.8633, 0, 0.25], ["Au", "8a", 0.1245, 0.1245, 0.1245], ["Se", "8a", 0.4808, 0.4808, 0.4808], ["S", "8a", 0.2622, 0.2622, 0.2622]], "relaxed_in": "r²SCAN", "starting_structure": "a calculated one from the Materials Project"}, "values": {"trapping_energy_eV": 0.0}, "ground_state": {"method": "r²SCAN", "program": "our DFT code", "energy_above_hull_meV_per_atom": 5, "magnetic_order": "none"}, "notes_on_the_results": {"notes": ["The supercell has 48 atoms, and its images lie 9.9 Å apart. In that cell, at one mean-value k-point, away from Γ, VASP relaxed five starting distortions with PBEsol, in which none bound the hole, and then the likeliest of them with r²SCAN. In r²SCAN, at that k-point, the undistorted cell's highest filled orbital is 46% on Ag, 24% on Se, 20% on S and 10% on Au, counting only what lies within spheres about the atoms.", "No self-trapped hole was found. From the likeliest starting structure it spread too far to count as localised in both functionals, even when the forces that it exerts on the atoms were artificially increased. So the trapping energy is given as 0. A large polaron, wider than the cell, isn't ruled out."]}, "run_times": {"this_property": ["Our DFT code, r²SCAN DFPT permittivity and Born charges with their ground state (24 atoms, 3×3×3 k-mesh): 20 min on 16 vCPUs (Intel Xeon).", "Our DFT code, r²SCAN DFPT Γ-point phonons with their ground state (24 atoms, 3×3×3 k-mesh): 68 min on 16 vCPUs (AMD EPYC)."]}}